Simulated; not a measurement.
{"formula": "Rb2SrUS4", "space_group": "P2/m", "property": "magnetic ground state among collinear orders", "method": {"name": "r²SCAN+rVV10", "program": "dft", "known_error": "On compounds of Ce, Yb and the actinides in our tests, it told rightly whether a magnet has a net moment or is an antiferromagnet in 29 of 41, and gave moments to 30 of 43 that have no magnetic order. Its competing phases and elements may have used any of our builds. Put on one zero, their energies agreed within 0.13 meV per atom in nine of ten, but about one magnetic run in fifty ended in another state."}, "notes": ["The moments are spins alone, and a site's is that within a sphere whose radius is about 0.4 of its atom's shortest bond.", "A label such as S1 counts that element's sites, in the structure's order.", "A partly filled 5f shell has several states in r²SCAN, and a calculation can end in one that is up to 0.1 eV per atom above the lowest, with another gap and another ranking of the magnetic orders.", "The moments on uranium are the spins alone, without the orbital moment, which opposes the spin and is usually as large or larger. The real moments on uranium, and their order, may be quite different, or they may vanish.", "r²SCAN puts the filled 5f levels of uranium too high and the empty ones too low, so the real gap may be much wider than r²SCAN's."], "caution": "Some of these results are doubtful; see the notes after them.", "structure": {"cell": {"a": 7.315, "b": 4.223, "c": 7.949, "beta": 107.68}, "sites": [["Rb", "1a", 0, 0, 0], ["Rb", "1e", 0.5, 0.5, 0], ["Sr", "1f", 0, 0.5, 0.5], ["U", "1g", 0.5, 0, 0.5], ["S", "2m", 0.262, 0, 0.6983], ["S", "2n", 0.2873, 0.5, 0.3044]], "relaxed_in": "r²SCAN+rVV10", "starting_structure": "a calculated one from the Alexandria database"}, "values": {"magnetic_order": "ferromagnetic", "kind_of_order_is_decided_in_this_method": false, "net_moment_μB_per_formula_unit": 2.0, "magnetisation_T": 0.1, "site_moments_μB": {"U": 1.92, "S1": -0.05, "S2": -0.03}, "list_of_orders": [{"order": "spins opposed in none of the U–U pairs at 4.22 Å, none at 7.32 Å and half at 7.95 Å", "energy_meV_per_magnetic_atom": -1.2}, {"order": "spins opposed in none of the U–U pairs at 4.22 Å, none at 7.32 Å and all at 7.95 Å", "energy_meV_per_magnetic_atom": 0.0}, {"order": "parallel spins", "energy_meV_per_magnetic_atom": 0}, {"order": "spins opposed in none of the U–U pairs at 4.22 Å, half at 7.32 Å and none at 7.95 Å", "energy_meV_per_magnetic_atom": 0.3}, {"order": "spins opposed in all of the U–U pairs at 4.22 Å, none at 7.32 Å and all at 7.95 Å", "energy_meV_per_magnetic_atom": 13.1}]}, "ground_state": {"method": "r²SCAN+rVV10", "program": "dft", "energy_above_hull_meV_per_atom": 0}, "notes_on_the_results": {"notes": ["By their coarse meshes of k-points, the list's energies can be several meV off.", "The magnetic order is undecided, since the lowest states are too close to rank with confidence. One of them has opposed spins and no net moment, and the values are for another.", "This is the lowest state found from 13 collinear starts. The list's distances and energies, per U, are from rougher runs with fewer k-points, on the structure relaxed from parallel spins. With the full k-points, and relaxed only where that promised a gain, the best other state (spins opposed in none of the pairs at 4.22 Å, none at 7.32 Å and all at 7.95 Å) lies within 0.1 meV per U of it. In the rougher runs, an opposed order at +0.5 meV per U has a gap in r²SCAN+rVV10 that is 0.13 eV wider than parallel spins'. The list leaves out further states, from +0.3 up.", "Its bands and formation energy have no values with spin–orbit coupling, since the further runs for that didn't find the crystal's gap again, even without the coupling.", "The sizes of their spin moments in μB with the coupling, and in brackets without it, are: U 1.80 (1.93), net 1.90 (2.00) per formula unit."]}}